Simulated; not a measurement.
{"material": "amorphous As₃₇Sb₂₂Te₄₁", "nominal_atomic_percent": {"As": 37.0, "Sb": 22.0, "Te": 41.0}, "how_its_cells_were_made": "A learned potential (a NEP) cooled 6 melts of about 100 atoms (starting temperature 1200 K) at 0.7 K/ps, under 0.3 GPa, and another, PET-MAD, annealed them. VASP, in r²SCAN+rVV10 without spin, then relaxed each glass's atoms and volume at 0 K. The melts were cooled under a load, which was chosen to bring six trial glasses near their measured densities. So fast a quench leaves more disorder than a real glass has, and the composition may really crystallise or unmix.", "cell": "Number 3 of 6. One cell's values scatter about the glass's.", "atoms_in_the_cell": {"As": 36, "Sb": 22, "Te": 40}, "structure": {"method": "A learned potential's quench, last relaxed in r²SCAN+rVV10 by our DFT code.", "cubic_cell_side_angstrom": 14.615, "positions_angstrom": {"As": [[6.23, 1.06, 4.01], [8.29, 14.47, 4.62], [8.7, 9.59, 8.4], [10.66, 8.07, 5.57], [13.65, 7.34, 13.5], [11.44, 3.52, 3.95], [9.49, 3.54, 12.54], [1.26, 4.37, 0.86], [13.39, 0.35, 3.92], [0.0, 2.65, 9.76], [6.78, 9.14, 6.93], [1.13, 12.19, 4.82], [13.75, 3.14, 6.58], [8.6, 1.46, 1.09], [1.63, 8.21, 11.83], [10.16, 3.24, 0.3], [10.33, 10.16, 13.06], [12.57, 5.1, 5.52], [7.58, 12.89, 6.41], [0.51, 6.0, 11.97], [2.54, 8.33, 14.17], [0.58, 7.53, 0.78], [10.13, 10.47, 5.8], [4.93, 10.53, 7.68], [3.88, 6.27, 13.97], [2.2, 4.6, 13.2], [6.9, 2.8, 2.34], [10.04, 7.59, 7.91], [1.48, 13.16, 2.57], [5.04, 1.92, 0.81], [3.34, 14.47, 3.6], [7.72, 10.49, 5.07], [12.03, 1.66, 5.54], [1.12, 2.48, 5.2], [14.4, 2.45, 3.18], [5.28, 14.39, 2.09]], "Sb": [[6.52, 6.0, 3.4], [7.69, 8.92, 10.77], [10.94, 12.16, 0.11], [13.78, 13.84, 11.3], [8.42, 5.43, 7.86], [7.21, 1.46, 10.04], [3.19, 0.54, 11.35], [10.98, 11.36, 3.41], [8.96, 1.6, 6.58], [6.81, 12.48, 13.37], [14.32, 8.6, 4.51], [5.08, 10.18, 10.37], [2.99, 8.15, 7.48], [12.18, 1.51, 0.01], [5.05, 13.26, 7.24], [7.64, 8.82, 0.7], [9.67, 6.19, 12.81], [12.85, 9.96, 11.97], [2.4, 5.46, 4.89], [13.16, 9.44, 8.04], [2.15, 11.6, 13.36], [14.33, 9.87, 1.86]], "Te": [[10.72, 14.4, 12.89], [14.17, 12.51, 14.04], [11.75, 4.06, 11.23], [5.71, 13.66, 10.37], [5.26, 3.11, 11.46], [1.22, 5.87, 7.47], [6.3, 2.18, 7.5], [3.57, 13.92, 13.95], [11.56, 8.97, 1.98], [13.11, 11.94, 5.25], [1.24, 10.18, 8.29], [1.46, 1.74, 1.31], [0.95, 14.43, 6.22], [8.28, 12.16, 1.23], [1.75, 12.84, 10.42], [9.27, 13.74, 8.2], [8.93, 11.73, 11.44], [12.26, 11.63, 9.65], [13.05, 0.78, 8.88], [0.48, 1.73, 12.21], [5.5, 8.56, 2.56], [7.48, 6.04, 14.59], [12.68, 7.69, 10.21], [3.62, 5.16, 1.74], [4.55, 12.33, 4.57], [11.2, 0.33, 2.39], [2.78, 11.07, 1.66], [3.9, 7.54, 10.62], [2.54, 8.37, 4.55], [14.0, 6.0, 3.53], [10.45, 3.54, 8.75], [5.64, 9.88, 13.57], [3.55, 4.24, 9.51], [8.52, 8.0, 3.97], [2.32, 1.95, 8.56], [11.97, 5.71, 0.03], [7.29, 6.04, 10.36], [8.93, 3.92, 4.58], [6.91, 1.28, 13.69], [5.16, 5.57, 5.87]]}}, "density": {"method": "The volume that VASP's r²SCAN+rVV10 gave after the learned potential's quench.", "known_error": "It was about 4% under the measured density in 32 chalcogenide glasses and films.", "g_per_cm3": 5.58}, "thermal_conductivity": {"method": "Calculated by the harmonic theory of Allen and Feldman, in r²SCAN+rVV10 without spin, by our plane-wave PAW DFT code. That relaxed the cell's atoms again at its volume, to 0.003 eV/Å, and found its force constants by perturbation theory, at 300 eV and Γ. They were interpolated to 4×4×4 wavevectors, with the long-ranged forces of the Born charges. A mode's diffusivity sums its couplings to the others by the heat flux, and we gave that sum's delta function a Gaussian's standard deviation of 0.33 meV, which is four spacings of the lower half of the modes. The modes have Bose–Einstein statistics, and the structure is frozen at every temperature. Anharmonicity, the long free paths of sound waves, any electrons' heat and a film's interfaces are left out.", "known_error": "It usually reads low, and it failed its check on changes. For about 35 chalcogenide glasses and films at room temperature, it gave a median of about 0.75 of the measured value, and 0.6 to 1.15 for eight in ten. Most bulk selenides read about 0.7, as did Ge₂Sb₂Te₅, the best-measured film, while one laboratory's films and two Te-rich glasses mostly read high. It followed the changes among bulk Ge–Ga–Se glasses, but among like tellurides it did worse than assuming none. Other temperatures are unchecked, and many such glasses soften or crystallise below 600 K.", "at_300_k_w_per_m_k": 0.15, "along_x_y_and_z_at_300_k_w_per_m_k": [0.147, 0.155, 0.149], "by_temperature_w_per_m_k": {"100 K": 0.141, "150 K": 0.146, "200 K": 0.149, "250 K": 0.15, "300 K": 0.15, "400 K": 0.151, "500 K": 0.151, "600 K": 0.151}}, "dielectric_response": {"method": "Perturbation theory in r²SCAN+rVV10 by our DFT code, on one shifted k-point, with the ions' part from the harmonic modes at Γ. One soft mode can dominate that part in a cell.", "known_error": "These weren't checked against measurements, and defect levels in a quenched cell's gap can inflate them. In 99 chalcogenide cells the electronic constant was a median 6% above that of a method in VASP, and the static one 9%. In this cell, the program warned that the k-points may be too few for this response.", "electronic_dielectric_constant": 18.7, "static_dielectric_constant": 33.4, "mean_born_charges_e": {"As": 0.25, "Sb": 2.95, "Te": -1.84}}, "run_times": ["r²SCAN+rVV10 relaxation, perturbation theory with a field and Allen–Feldman sums in our DFT code (98 atoms): 1,037 s on 16 vCPUs (AMD EPYC)."]}